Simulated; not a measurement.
{"formula": "BaSbO2Cl", "space_group": "Cmcm", "property": "dielectric response", "method": {"name": "r²SCAN perturbation theory, at 0 K", "program": "dft", "known_error": "In our tests against measurements, in r²SCAN, electronic permittivities of main-group and closed-shell compounds were typically 4% too high (65 crystals), and static ones under 20 were 4% off (85, mostly measured at room temperature)."}, "notes": ["The indices and the reflectance, at normal incidence, hold well below the gap and above the vibrations, and the polarisability is by Clausius and Mossotti's relation. A single permittivity is a mean over directions, and the single index and the reflectance follow from the mean electronic permittivity. The principal indices are listed lowest first, and the birefringence is their spread.", "Tensors have x along a and y in the plane of a and b, and a Born tensor is that of the atom at its site's listed position, with a row for each direction of the field.", "The listed frequencies are harmonic, at Γ and transverse, with each degenerate set given once. Stability away from Γ wasn't calculated.", "The values leave out spin–orbit coupling.", "The remaining notes are on the crystal's structure and ground state.", "The gap in r²SCAN is typically 20 to 30% too narrow, by our tests."], "values": {"static_permittivity": 10.4, "electronic_permittivity": 3.76, "ionic_permittivity": 6.67, "refractive_index": 1.94, "principal_refractive_indices": [1.888, 1.9, 2.029], "birefringence": 0.141, "reflectance_below_the_gap": 0.102, "electronic_polarisability_Å3_per_formula_unit": 12.1, "static_permittivity_tensor": [[9.94, 0, 0], [0, 9.06, 0], [0, 0, 12.3]], "electronic_permittivity_tensor": [[3.61, 0, 0], [0, 3.57, 0], [0, 0, 4.12]], "born_charges_e": [{"site": "Ba", "mean": 2.77, "tensor": [[3.06, 0, 0], [0, 2.73, 0], [0, 0, 2.54]]}, {"site": "Sb", "mean": 3.17, "tensor": [[2.54, 0, 0], [0, 2.22, 0], [0, 0, 4.75]]}, {"site": "O", "mean": -2.24, "tensor": [[-2.1, 0, 0], [0, -1.78, 0.33], [0, 1.04, -2.86]]}, {"site": "Cl", "mean": -1.46, "tensor": [[-1.4, 0, 0], [0, -1.39, 0], [0, 0, -1.57]]}], "infrared_active_frequencies_cm-1": [92, 109, 113, 122, 136, 156, 224, 331, 401, 425, 595], "permittivity_that_each_adds": [0.01, 0.76, 0.67, 0.85, 0.86, 0.72, 0.19, 1.82, 0.22, 0.49, 0.09], "other_optical_frequencies_cm-1": [85, 90, 103, 113, 123, 127, 140, 167, 220, 246, 259, 345, 418, 463, 533, 578], "highest_polar_longitudinal_frequency_cm-1": 621}, "structure": {"cell": {"a": 5.88, "b": 12.924, "c": 5.544}, "sites": [["Ba", "4c", 0, 0.1278, 0.25], ["Sb", "4c", 0, 0.4311, 0.25], ["O", "8e", 0.2837, 0, 0], ["Cl", "4c", 0, 0.7518, 0.25]], "relaxed_in": "r²SCAN", "starting_structure": "a measured one from the Crystallography Open Database"}, "ground_state": {"method": "r²SCAN", "program": "dft", "energy_above_hull_meV_per_atom": 0, "magnetic_order": "none"}, "notes_on_the_results": {"notes": ["Of the 6.67 that the ions add to the mean permittivity, 1.82 comes from the vibration at 331 cm⁻¹ (kinetic energy 87% O and 13% Sb), 0.86 from that at 136 cm⁻¹ (54% Ba, 34% Sb and 12% O) and 0.85 from that at 122 cm⁻¹ (86% Cl and 13% Sb). The lowest vibration that adds 0.1 or more is at 109 cm⁻¹ (89% Cl), and adds 0.76. The polar vibrations' mean frequency, weighted by what each adds and taken over inverse squares, is 156 cm⁻¹.", "The lowest optical vibration's kinetic energy is 78% Ba, and the highest one's 94% O.", "The structure's symmetry forbids piezoelectricity."]}, "run_times": {"this_property": ["r²SCAN DFPT Γ-point phonons, permittivity and Born charges with their ground state (10 atoms, 48 k-points, further k-points of its own for the field's response): 26 s on 16 vCPUs (AMD EPYC)."]}}